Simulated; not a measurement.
{"formula": "BaPdS2", "space_group": "Cmcm", "property": "point defect", "of": {"defect": "S vacancy"}, "method": {"name": "HSE06 supercell at one k-point, with the atoms held where r²SCAN+rVV10 left them after a search in PBEsol, and corrected for its size", "program": "VASP 6.6.1, with our DFT code for the band gap and the permittivities, and pydefect 0.10.1 for the correction", "known_error": "Seven anion vacancies' levels were 0.5 eV from measured ones on average."}, "notes": ["Charges from +2 to 0 were calculated, in a supercell of 48 atoms whose images lie 10.7 Å apart. There, at one mean-value k-point, away from Γ, VASP relaxed five defect structures with PBEsol, and then, with r²SCAN+rVV10, the best at each charge that the defect held. A relaxation stops, often at its first step in the second functional, once it is predicted to gain under 4 meV more in the first or 8 meV in the second, and that gain is counted. One that runs out of steps may have up to 50 meV left. The size correction (after Kumagai and Oba) uses a static permittivity of 10 to 27 by axis, from our DFT code's perturbation theory with r²SCAN. That functional gives this crystal a direct gap of only 0.32 eV, so the permittivity is a rough one, from a coarse k-mesh that avoids the points of high symmetry."], "caution": "The crystal's structure or ground state is in some doubt; see the notes after the results.", "values": {"host_band_gap_eV": 1.19, "stable_charges": [1, 0], "further_charges_may_be_stable": true, "transition_levels": [{"charges": "+1/0", "above_valence_band_eV": 0.6, "below_conduction_band_eV": 0.6}]}, "structure": {"cell": {"a": 6.782, "b": 10.663, "c": 5.6}, "sites": [["Ba", "4c", 0, 0.3496, 0.25], ["Pd", "4a", 0, 0, 0], ["S", "8g", 0.2374, 0.0965, 0.25]], "relaxed_in": "r²SCAN+rVV10", "starting_structure": "a calculated one from the Materials Project"}, "ground_state": {"method": "r²SCAN+rVV10", "program": "our DFT code", "energy_above_hull_meV_per_atom": 15, "magnetic_order": "none"}, "notes_on_the_results": {"notes": ["VASP then ran HSE06 on three of the defect's structures and on the perfect cell, with the atoms held. Those are the states that were stable in r²SCAN or might become so, and the hybrid hasn't tested any other charge. The valence-band top is the perfect cell's highest level, moved by r²SCAN's step from its k-point to the true top, and the gap of 1.2 eV is HSE06's by our DFT code.", "As the Fermi level rises through the gap, the defect's charge goes from +1 to 0. (+1/0) lies 0.60 eV above the valence-band top and 0.60 eV below the conduction-band bottom. No negative state was found to be stable in the gap.", "Counting from the valence-band top, the study from r²SCAN+rVV10's energies, in the same gap, has (+2/+1) at 0.23 eV; (+1/0) at 0.56 eV. Not all of that study's levels are settled.", "At a charge of +1, with one unpaired electron and 83% of the atoms' spin on two Pd and two S, its 2 nearest Pd (at first 2.37 Å away) move about 0.1 Å outwards. At a charge of 0, its 2 nearest Pd (at first 2.37 Å away) move about 0.05 Å outwards.", "This method has missed carriers that trap themselves on low-spin Co in its oxides, so it may miss one on Pd here, and a level near a band edge may in truth be deeper. No run was made at a negative charge, since the search stops where PBEsol shows no level of the defect's own for more electrons, so such a state isn't ruled out.", "The remaining notes are on the crystal's structure and ground state.", "In r²SCAN+rVV10, a gap as narrow as this crystal's is often half the real one, or less."]}, "run_times": {"this_property": ["Our DFT code, r²SCAN single point, 2 runs (8 atoms): 9 s (48 k-points) and 11 s (192 k-points) on 4 vCPUs (AMD EPYC).", "Our DFT code, r²SCAN single point with band energies, 3 runs (8 atoms): from 6 s (105 k-points, bands at 4 k-points) to 20 s (120 k-points, bands at 108 k-points) on 4 vCPUs (AMD EPYC), summing to 37 s.", "Our DFT code, HSE06 single point with band energies (8 atoms, 105 k-points, bands at 1 k-point): 78 s on 16 vCPUs (AMD EPYC).", "Our DFT code, r²SCAN DFPT permittivity and Born charges with their ground state (8 atoms, 48 k-points): 3.3 min on 4 vCPUs (AMD EPYC).", "Our DFT code, r²SCAN DFPT Γ-point phonons with their ground state (8 atoms, 48 k-points): 5.0 min on 16 vCPUs (AMD EPYC).", "pydefect, finite-size charge corrections, 7 runs: 2 to 3 s each on 4 vCPUs, summing to 16 s.", "Its runs, timed or not, include those on the perfect crystal, and the semilocal search for the defect's structures."]}}